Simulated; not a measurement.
{"formula": "Pd5Pt2Al", "space_group": "Pbam", "property": "plasma frequency and Fermi velocity", "method": {"name": "r²SCAN", "program": "The DFT code and BoltzTraP2 26.3.1", "known_error": "In our tests on 28 metals, its plasma frequencies missed the measured ones by 13% in the median and were mostly too high, most of all in the magnets Fe and FeSn, at 1.7 and 2.6 times the measured."}, "notes": ["BoltzTraP2 interpolated the bands from 7245 irreducible k-points. The sums over the Fermi surface are at 300 K, without spin–orbit coupling. The plasma frequency is Drude's, unscreened. All electrons are taken to have one mean free path λ, which isn't calculated. Correlations that make electrons heavier are left out."], "structure": {"cell": {"a": 5.486, "b": 10.979, "c": 3.923}, "sites": [["Pd", "2a", 0, 0, 0], ["Pd", "4g", -0.0012, 0.2558, 0], ["Pd", "4h", 0.2513, 0.8756, 0.5], ["Pt", "4h", 0.2453, 0.6212, 0.5], ["Al", "2c", 0, 0.5, 0]], "relaxed_in": "r²SCAN", "starting_structure": "a calculated one from the Alexandria database"}, "values": {"plasma_frequency_eV": 4.12, "rms_fermi_velocity_1e5_m_per_s": 3.0, "resistivity_times_mean_free_path_1e-16_ohm_m2": 10.9, "lowest_plasma_frequency_eV": 3.47, "highest_plasma_frequency_eV": 4.88, "resistivity_times_mean_free_path_along_best_axis_1e-16_ohm_m2": 8.62, "resistivity_times_mean_free_path_along_worst_axis_1e-16_ohm_m2": 12.6}, "ground_state": {"method": "r²SCAN", "program": "dft", "energy_above_hull_meV_per_atom": 7, "magnetic_order": "none"}, "notes_on_the_results": {"notes": ["The plasma frequency is 4.88 eV along a, 3.89 along b and 3.47 along c, with a root mean square of 4.12. On their own k-mesh, these sums have 1.06 states per eV and atom at the Fermi level.", "The resistivity times λ is 8.62 × 10⁻¹⁶ Ω m² along a, 12.6 along c and 12.6 along b, with a harmonic mean of 10.9."]}, "run_times": {"this_property": ["r²SCAN single point with band energies, 28 runs (16 atoms, 180 k-points): from 11 s (bands at 64 k-points) to 45 s (bands at 557 k-points) on 16 vCPUs, summing to 14 min.", "BoltzTraP2, band interpolation and Boltzmann transport, 5 runs (16 atoms, 16 bands): from 8 s (64 irreducible k-points) to 61 s (2,652 irreducible k-points) on 4 vCPUs (AMD EPYC), summing to 1.7 min.", "BoltzTraP2, band interpolation and Boltzmann transport (16 atoms, 16 bands, 7,245 irreducible k-points): 2.8 min on 32 vCPUs (Intel Xeon).", "Together these used 5.3 vCPU-hours."]}}